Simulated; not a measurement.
{"formula": "C18H16IS8", "space_group": "P-1", "property": "Bader charges", "method": {"name": "r²SCAN+rVV10, with Bader's analysis of the density", "program": "our DFT code", "known_error": "In our tests on over 100 crystals, our DFT code's and VASP's mean charges of an element differed by 0.01 e in the median, and by about 0.3 e at most, in perchlorates, where our DFT code's match a calculation with all the electrons."}, "notes": ["Sites are numbered by element in the order of the structure's list, and are given only where an element's atoms differ by 0.05 e or more.", "A Bader charge is not an oxidation state: in a salt it's usually smaller, and in an alloy it also counts how the atoms share the space.", "Our own script averages the atoms' charges, and gives any maximum of the density on a bond between two like atoms of a non-metal or metalloid to those atoms.", "Electrons between the atoms, as in an electride, count as an atom's unless the density has a maximum there.", "The values leave out spin–orbit coupling."], "structure": {"cell": {"a": 6.308, "b": 7.231, "c": 12.479, "alpha": 76.57, "beta": 85.91, "gamma": 71.35}, "sites": [["C", "2i", 0.0727, 0.5635, 0.8093], ["C", "2i", 0.2115, 0.6199, 0.7128], ["C", "2i", 0.2439, 0.4827, 0.9059], ["C", "2i", 0.3557, 0.0891, 0.7541], ["C", "2i", 0.4011, 0.7289, 0.5322], ["C", "2i", 0.421, 0.5988, 0.7411], ["C", "2i", 0.4362, 0.9341, 0.2152], ["C", "2i", 0.448, 0.7996, 0.4243], ["C", "2i", 0.4622, 0.53, 0.8623], ["H", "2i", 0.0003, 0.4496, 0.7989], ["H", "2i", 0.0661, 0.3063, 0.1778], ["H", "2i", 0.1762, 0.5531, 0.9746], ["H", "2i", 0.2265, 0.0569, 0.8109], ["H", "2i", 0.2772, 0.3216, 0.9344], ["H", "2i", 0.3712, 0.9854, 0.1317], ["H", "2i", 0.3883, 0.6005, 0.1165], ["H", "2i", 0.4859, 0.6497, 0.8957], ["S", "2i", 0.1393, 0.7075, 0.5748], ["S", "2i", 0.2546, 0.8729, 0.3174], ["S", "2i", 0.2896, 0.179, 0.6165], ["S", "2i", 0.4, 0.3418, 0.3631], ["I", "1a", 0, 0, 0]], "relaxed_in": "r²SCAN+rVV10", "starting_structure": "a measured one from the Crystallography Open Database"}, "values": {"mean_charges_e": {"C": -0.15, "H": 0.07, "S": 0.29, "I": -0.71}, "charges_of_unlike_sites_e": {"C1": 0.04, "C2": -0.18, "C3": 0.01, "C4": -0.22, "C5": -0.3, "C6": -0.18, "C7": -0.21, "C8": -0.31, "C9": 0.03, "H1": 0.03, "H2": 0.03, "H3": 0.04, "H4": 0.17, "H5": 0.03, "H6": 0.15, "H7": 0.05, "H8": 0.03}, "mean_basin_volumes_Å3": {"C": 9.9, "H": 6.5, "S": 23.4, "I": 54.4}}, "ground_state": {"method": "r²SCAN+rVV10", "program": "our DFT code", "energy_above_hull_meV_per_atom": 189, "magnetic_order": "none"}, "notes_on_the_results": {"notes": ["The remaining notes are on the crystal's structure and ground state.", "The ground state's Fermi level lies about 0.9 eV above a gap of about 0.6 eV, with 3 electrons between them for every 43 atoms, and about 0.3 eV below a gap of about 1.4 eV, with 1 hole between them for every 43 atoms."]}, "run_times": {"this_property": ["Our DFT code, r²SCAN+rVV10 single point with Bader charges (43 atoms, 192 k-points): 53 s on 16 vCPUs (AMD EPYC)."]}}